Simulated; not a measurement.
{"material": "amorphous Zr₁O₁.₄₅N₀.₃₆ on monolayer WSe₂", "family": "amorphous insulators on monolayer channels", "design": {"channel": "WSe2", "host": "Zr", "guest": "Zr", "share": 0.5, "nitrogen": 0.2}, "what": "one periodic stack of amorphous Zr₁O₁.₄₅N₀.₃₆ and monolayer WSe₂, with two interfaces", "formula": "W12Zr42H8N16O64Se24", "method": "A stack is periodic, with one perfect trigonal prismatic sheet of 12 formula units between the two faces of a film of the insulator. The film was melted and quenched alone by the learned potential PET-MAD, with every mass set to 25 u, and four hydrogens on each face, which extra anions balance (two H₂O in an oxide). Restraints kept it within 21 Å, the anions apart, and each hydrogen on an anion near its face. That potential, with D3's dispersion, laid the sheet on the film and set the stack's height. Then r²SCAN+rVV10 relaxed its atoms for up to about eight steps at Γ, and r²SCAN at one other k-point lined up the sheet and the film's middle by the potentials at their atoms. The insulator's edges are medians over 6 cells of the glass alone, which PET-MAD quenched and r²SCAN relaxed. They are from PBE0 with 1/ε∞ of exact exchange, in one snapshot of PET-MAD's zero-point and 300 K vibrations. The sheet is cut from the 2H crystal, as r²SCAN+rVV10 relaxes that. Its edges are the free sheet's in HSE06, each moved as spin–orbit coupling moves r²SCAN's. The code is our DFT code, but for the crystal, the spin–orbit shifts and the glass's ε∞, which are VASP's.", "check_against_measurements": {"summary": "This method failed its check, against 20 barriers for holes by photoemission on MoS₂ and WS₂ of one or more layers. A change of insulator was 1.31 eV off (root mean square), where 0.5 was allowed and predicting no change gives 1.28. The values were 1.0 eV off, and the worst, one each of TiO₂ and ZnO, 2.5 eV. Three changes of channel on silica were 0.95 eV off, against 0.57. Six conduction edges by internal photoemission were from 0.4 eV too low to 1.4 eV too high. These figures are from before hydrogen was tethered to the anions in the melt. The channel's gap, which the barrier for electrons subtracts, is unchecked, as are the density, the permittivity and the bonds.", "properties": {}}, "caveats": ["The barriers rest on the dipoles of the film's faces, which the potential and the assumed amount of hydrogen set, and the standard errors leave that out. The potential feels no long-range field, and nothing keeps a film unpolarised. So a stack's barriers are for the film's middle, between faces whose own can differ by 2 eV. An insulator that is grown on a sheet may meet it quite differently, and its screening of the sheet's gap isn't included.", "A stack has a gap if r²SCAN gives it over 0.3 eV at its one k-point. The others are averaged in, and the mean is unsound if they are the majority.", "By our own rule, a cell is partly crystallised if its cations' strongest Bragg peak is over half a perfect crystal's. Glassy ones have 0.15 to 0.4 of it, and some lie between.", "The hybrid's gaps of these glasses can miss those of real films by about 2 eV either way. Silica's is 9.9 eV against a measured 8.9 (Afanas'ev and Stesmans, 2000).", "The quick quench leaves defects in some films, such as molecules of water, or silicon with under four anions."], "this_stack": {"electron_barrier_ev": 1.281, "hole_barrier_ev": 1.095, "r2scan_gap_at_one_k_point_ev": 2.209}, "mean_of_all_stacks": {"electron_barrier_ev": 0.966, "hole_barrier_ev": 1.41, "percent_with_a_gap": 100.0}, "partly_crystallised": false, "strongest_bragg_peak_of_the_cations": 0.232, "closest_pair_across_without_hydrogen": {"atoms": "Se–O", "angstrom": 3.07}, "hydrogens_on_no_anion": 0, "oxygens_with_two_or_more_hydrogens": 0, "quench_ps": 14.4, "structure_from_learned_potential": {"lattice_angstrom": [[11.424, 0.0, 0.0], [-5.712, 9.894, 0.0], [0.0, 0.0, 23.722]], "sites_fractional": [["W", 0.1615, 0.6765, 0.0637], ["Se", 0.8293, 0.343, 0.9955], ["Se", 0.8287, 0.3424, 0.1348], ["W", 0.3286, 0.0115, 0.0628], ["Se", 0.9946, 0.677, 0.9954], ["Se", 0.996, 0.6775, 0.1348], ["W", 0.1615, 0.1761, 0.064], ["Se", 0.8295, 0.843, 0.9937], ["Se", 0.8289, 0.8443, 0.1344], ["W", 0.3279, 0.5098, 0.0637], ["Se", 0.9959, 0.1775, 0.9939], ["Se", 0.9951, 0.176, 0.1343], ["W", 0.4959, 0.845, 0.0627], ["Se", 0.1616, 0.5098, 0.9936], ["Se", 0.1628, 0.5111, 0.1344], ["W", 0.4949, 0.3423, 0.0646], ["Se", 0.1611, 0.0105, 0.9936], ["Se", 0.1632, 0.0109, 0.1342], ["W", 0.6631, 0.6773, 0.0642], ["Se", 0.3292, 0.3432, 0.9944], ["Se", 0.3275, 0.3427, 0.1338], ["W", 0.829, 0.0102, 0.0637], ["Se", 0.496, 0.6761, 0.9938], ["Se", 0.4955, 0.6782, 0.1321], ["W", 0.6619, 0.1761, 0.0642], ["Se", 0.328, 0.8432, 0.9925], ["Se", 0.3275, 0.8453, 0.1317], ["W", 0.8284, 0.5098, 0.0653], ["Se", 0.4969, 0.1781, 0.9934], ["Se", 0.4948, 0.1749, 0.134], ["W", 0.996, 0.8446, 0.0646], ["Se", 0.661, 0.5092, 0.9953], ["Se", 0.6614, 0.5101, 0.1347], ["W", 0.9963, 0.3437, 0.0645], ["Se", 0.6631, 0.011, 0.9931], ["Se", 0.6617, 0.0093, 0.1338], ["O", 0.1276, 0.4533, 0.6469], ["O", 0.4817, 0.5553, 0.6317], ["O", 0.5529, 0.3861, 0.545], ["O", 0.0215, 0.6499, 0.3478], ["N", 0.9357, 0.9489, 0.4458], ["O", 0.1946, 0.2611, 0.444], ["N", 0.055, 0.9138, 0.747], ["Zr", 0.273, 0.3945, 0.6248], ["Zr", 0.0119, 0.7191, 0.7075], ["O", 0.4921, 0.093, 0.5613], ["Zr", 0.5482, 0.5741, 0.5456], ["O", 0.2151, 0.0202, 0.4262], ["O", 0.2563, 0.6197, 0.4702], ["O", 0.7834, 0.3102, 0.4621], ["Zr", 0.0179, 0.8179, 0.42], ["O", 0.3211, 0.9193, 0.7867], ["Zr", 0.3521, 0.3438, 0.7788], ["Zr", 0.3321, 0.9833, 0.4959], ["O", 0.6068, 0.0371, 0.7627], ["N", 0.3765, 0.6566, 0.7601], ["O", 0.0463, 0.4655, 0.5372], ["Zr", 0.4258, 0.7597, 0.5184], ["O", 0.8174, 0.7039, 0.3891], ["O", 0.4308, 0.174, 0.2772], ["Zr", 0.936, 0.4258, 0.6159], ["O", 0.4615, 0.742, 0.8637], ["O", 0.5033, 0.1636, 0.4599], ["O", 0.2804, 0.8042, 0.547], ["O", 0.9422, 0.605, 0.5685], ["Zr", 0.1783, 0.5068, 0.7343], ["Zr", 0.9369, 0.7914, 0.571], ["Zr", 0.7592, 0.1988, 0.7293], ["O", 0.3111, 0.2377, 0.6288], ["Zr", 0.8952, 0.0898, 0.613], ["Zr", 0.2461, 0.0722, 0.3414], ["Zr", 0.87, 0.2542, 0.3966], ["O", 0.4618, 0.8454, 0.6606], ["O", 0.2119, 0.5089, 0.311], ["O", 0.1076, 0.2478, 0.5526], ["Zr", 0.7021, 0.4987, 0.7317], ["O", 0.6548, 0.8013, 0.7417], ["Zr", 0.1027, 0.6655, 0.5106], ["Zr", 0.5641, 0.9027, 0.3991], ["O", 0.3257, 0.5169, 0.551], ["O", 0.8081, 0.6967, 0.7022], ["O", 0.0882, 0.8538, 0.8684], ["Zr", 0.7646, 0.914, 0.4959], ["Zr", 0.1963, 0.9982, 0.8118], ["O", 0.9423, 0.9766, 0.5545], ["Zr", 0.4516, 0.9776, 0.7103], ["N", 0.7727, 0.9109, 0.6484], ["O", 0.4586, 0.4869, 0.4685], ["O", 0.0312, 0.0975, 0.6705], ["O", 0.3787, 0.7327, 0.3661], ["O", 0.1286, 0.572, 0.8211], ["O", 0.6547, 0.4554, 0.4365], ["Zr", 0.1682, 0.4097, 0.495], ["Zr", 0.8684, 0.9656, 0.3667], ["O", 0.1978, 0.3595, 0.8109], ["O", 0.156, 0.6739, 0.716], ["O", 0.4079, 0.2594, 0.3785], ["O", 0.1835, 0.777, 0.4337], ["O", 0.2798, 0.3996, 0.7089], ["O", 0.8656, 0.0818, 0.7614], ["Zr", 0.4499, 0.9984, 0.2792], ["O", 0.7668, 0.0677, 0.5437], ["Zr", 0.6077, 0.6255, 0.4068], ["O", 0.7584, 0.7632, 0.8402], ["Zr", 0.4682, 0.6819, 0.3013], ["N", 0.0825, 0.8604, 0.5115], ["Zr", 0.4642, 0.3628, 0.3034], ["O", 0.4421, 0.5126, 0.3549], ["Zr", 0.16, 0.316, 0.3601], ["O", 0.5911, 0.3896, 0.6707], ["O", 0.0629, 0.8544, 0.6396], ["O", 0.5677, 0.037, 0.3417], ["O", 0.2894, 0.1568, 0.7467], ["Zr", 0.8962, 0.7119, 0.8542], ["O", 0.891, 0.5148, 0.6766], ["N", 0.3388, 0.2042, 0.8531], ["Zr", 0.9187, 0.4489, 0.8241], ["O", 0.2735, 0.9209, 0.3154], ["N", 0.4519, 0.823, 0.2499], ["O", 0.5752, 0.7732, 0.5699], ["Zr", 0.8607, 0.9128, 0.7243], ["O", 0.0372, 0.9409, 0.3442], ["Zr", 0.5685, 0.7572, 0.6613], ["O", 0.302, 0.1476, 0.52], ["Zr", 0.5612, 0.6851, 0.808], ["O", 0.3469, 0.0388, 0.6585], ["O", 0.6593, 0.477, 0.3202], ["N", 0.4894, 0.9347, 0.4763], ["N", 0.5845, 0.7549, 0.4611], ["Zr", 0.0008, 0.2189, 0.8167], ["Zr", 0.6507, 0.1445, 0.5081], ["Zr", 0.1066, 0.0824, 0.4975], ["O", 0.9101, 0.286, 0.8646], ["O", 0.4669, 0.5219, 0.2496], ["Zr", 0.8011, 0.5035, 0.3748], ["N", 0.7599, 0.04, 0.4265], ["O", 0.8614, 0.2337, 0.6497], ["O", 0.2398, 0.2378, 0.3045], ["O", 0.7455, 0.3509, 0.7706], ["Zr", 0.4945, 0.2264, 0.6205], ["N", 0.7518, 0.6655, 0.5306], ["O", 0.0556, 0.0789, 0.8486], ["O", 0.931, 0.5944, 0.4538], ["O", 0.8254, 0.3562, 0.3438], ["Zr", 0.435, 0.296, 0.462], ["Zr", 0.1837, 0.6215, 0.387], ["Zr", 0.18, 0.0523, 0.6775], ["O", 0.9127, 0.621, 0.784], ["O", 0.5994, 0.1601, 0.6756], ["O", 0.7506, 0.3306, 0.5691], ["N", 0.8463, 0.5265, 0.8857], ["Zr", 0.315, 0.7384, 0.8184], ["N", 0.0767, 0.414, 0.4132], ["N", 0.5476, 0.4995, 0.7839], ["N", 0.9715, 0.1708, 0.3481], ["Zr", 0.7646, 0.4796, 0.5137], ["N", 0.6471, 0.8006, 0.3445], ["O", 0.9779, 0.3485, 0.7571], ["H", 0.1604, 0.4935, 0.2769], ["H", 0.4225, 0.7911, 0.2097], ["H", 0.0449, 0.7019, 0.3134], ["H", 0.4798, 0.5284, 0.2093], ["H", 0.434, 0.2207, 0.8606], ["H", 0.8007, 0.4757, 0.9213], ["H", 0.3054, 0.2204, 0.8904], ["H", 0.0117, 0.0237, 0.8811]]}, "structure_after_r2scan": {"lattice_angstrom": [[11.424, 0.0, 0.0], [-5.712, 9.894, 0.0], [0.0, 0.0, 23.722]], "sites_fractional": [["W", 0.1713, 0.6922, 0.0613], ["Se", 0.8385, 0.3589, 0.9916], ["Se", 0.8383, 0.3583, 0.1321], ["W", 0.3375, 0.0267, 0.0604], ["Se", 0.0051, 0.6932, 0.9922], ["Se", 0.0055, 0.6925, 0.1325], ["W", 0.17, 0.1909, 0.0612], ["Se", 0.8393, 0.8588, 0.991], ["Se", 0.8385, 0.8597, 0.132], ["W", 0.3377, 0.5255, 0.0609], ["Se", 0.0045, 0.1924, 0.9907], ["Se", 0.0041, 0.1919, 0.1318], ["W", 0.5051, 0.8596, 0.0606], ["Se", 0.1712, 0.5257, 0.9903], ["Se", 0.172, 0.526, 0.1319], ["W", 0.5047, 0.3585, 0.0615], ["Se", 0.1704, 0.0256, 0.9905], ["Se", 0.1725, 0.0265, 0.1322], ["W", 0.6722, 0.6924, 0.0616], ["Se", 0.3377, 0.3585, 0.9909], ["Se", 0.3364, 0.3569, 0.1309], ["W", 0.8377, 0.0257, 0.0612], ["Se", 0.5057, 0.692, 0.9909], ["Se", 0.5052, 0.6924, 0.1306], ["W", 0.672, 0.1916, 0.0613], ["Se", 0.3376, 0.8587, 0.9901], ["Se", 0.3373, 0.861, 0.1304], ["W", 0.8382, 0.5257, 0.062], ["Se", 0.5062, 0.1931, 0.9906], ["Se", 0.5049, 0.1913, 0.1314], ["W", 0.0061, 0.86, 0.0621], ["Se", 0.6704, 0.5255, 0.9918], ["Se", 0.6711, 0.5252, 0.1323], ["W", 0.0053, 0.3592, 0.0614], ["Se", 0.6716, 0.0256, 0.9901], ["Se", 0.6711, 0.0251, 0.1317], ["O", 0.129, 0.4512, 0.6476], ["O", 0.4833, 0.553, 0.6312], ["O", 0.5467, 0.3792, 0.5462], ["O", 0.0103, 0.6382, 0.3488], ["N", 0.9206, 0.9335, 0.4459], ["O", 0.1863, 0.2529, 0.4446], ["N", 0.0567, 0.9061, 0.7498], ["Zr", 0.2782, 0.3967, 0.6289], ["Zr", 0.0163, 0.7203, 0.7036], ["O", 0.4795, 0.084, 0.5636], ["Zr", 0.5417, 0.5672, 0.5435], ["O", 0.1993, 0.0086, 0.4265], ["O", 0.2475, 0.6118, 0.4717], ["O", 0.7736, 0.2991, 0.4665], ["Zr", 0.0029, 0.804, 0.4213], ["O", 0.3317, 0.9242, 0.7879], ["Zr", 0.3614, 0.3521, 0.7807], ["Zr", 0.3189, 0.9715, 0.4982], ["O", 0.6116, 0.0306, 0.7633], ["N", 0.3865, 0.6742, 0.7609], ["O", 0.0375, 0.4565, 0.5385], ["Zr", 0.4129, 0.7492, 0.5243], ["O", 0.8048, 0.6889, 0.3886], ["O", 0.4178, 0.1599, 0.2775], ["Zr", 0.9332, 0.4185, 0.617], ["O", 0.4753, 0.7454, 0.8663], ["O", 0.4918, 0.149, 0.4613], ["O", 0.2661, 0.7921, 0.5502], ["O", 0.9324, 0.5963, 0.5701], ["Zr", 0.1847, 0.521, 0.7336], ["Zr", 0.9278, 0.7836, 0.5723], ["Zr", 0.7636, 0.1949, 0.7312], ["O", 0.313, 0.2375, 0.6307], ["Zr", 0.8996, 0.0896, 0.6117], ["Zr", 0.2296, 0.0593, 0.3424], ["Zr", 0.858, 0.2412, 0.4004], ["O", 0.4704, 0.8463, 0.6552], ["O", 0.1998, 0.4981, 0.3126], ["O", 0.0888, 0.2323, 0.5512], ["Zr", 0.7101, 0.4992, 0.7333], ["O", 0.6586, 0.8051, 0.7394], ["Zr", 0.0917, 0.6559, 0.5114], ["Zr", 0.5503, 0.8876, 0.4031], ["O", 0.3195, 0.5093, 0.5523], ["O", 0.8111, 0.6932, 0.7002], ["O", 0.1032, 0.8627, 0.8687], ["Zr", 0.7505, 0.8994, 0.4991], ["Zr", 0.2116, 0.0063, 0.8122], ["O", 0.933, 0.9661, 0.5535], ["Zr", 0.4563, 0.9688, 0.7102], ["N", 0.7805, 0.9087, 0.6483], ["O", 0.4484, 0.4732, 0.4683], ["O", 0.0327, 0.0968, 0.6715], ["O", 0.3657, 0.7249, 0.3651], ["O", 0.1379, 0.5823, 0.8185], ["O", 0.6448, 0.4412, 0.4381], ["Zr", 0.1599, 0.4004, 0.4964], ["Zr", 0.8555, 0.9531, 0.3675], ["O", 0.2128, 0.3659, 0.8172], ["O", 0.1662, 0.6825, 0.7085], ["O", 0.3947, 0.2467, 0.379], ["O", 0.174, 0.7686, 0.4348], ["O", 0.2892, 0.4142, 0.7123], ["O", 0.8745, 0.0864, 0.763], ["Zr", 0.4369, 0.9867, 0.2844], ["O", 0.7565, 0.0569, 0.5462], ["Zr", 0.5962, 0.6136, 0.4067], ["O", 0.783, 0.7885, 0.831], ["Zr", 0.4555, 0.6714, 0.3021], ["N", 0.0718, 0.8495, 0.5118], ["Zr", 0.4505, 0.35, 0.3037], ["O", 0.4308, 0.502, 0.3553], ["Zr", 0.1483, 0.3065, 0.3615], ["O", 0.5886, 0.3836, 0.6761], ["O", 0.0638, 0.8591, 0.6386], ["O", 0.5508, 0.025, 0.3483], ["O", 0.2779, 0.1614, 0.7485], ["Zr", 0.9183, 0.7316, 0.8424], ["O", 0.8931, 0.5102, 0.6772], ["N", 0.3602, 0.2106, 0.8527], ["Zr", 0.9269, 0.4525, 0.8254], ["O", 0.2576, 0.9067, 0.3182], ["N", 0.449, 0.8202, 0.2506], ["O", 0.5784, 0.7692, 0.5685], ["Zr", 0.8658, 0.9149, 0.7262], ["O", 0.0224, 0.9286, 0.3439], ["Zr", 0.5775, 0.7578, 0.6594], ["O", 0.2886, 0.1358, 0.52], ["Zr", 0.5746, 0.6962, 0.8081], ["O", 0.352, 0.0415, 0.6647], ["O", 0.6448, 0.4615, 0.3221], ["N", 0.4767, 0.9212, 0.4806], ["N", 0.5685, 0.7387, 0.4631], ["Zr", 0.0148, 0.2272, 0.8174], ["Zr", 0.6379, 0.1312, 0.5114], ["Zr", 0.0947, 0.072, 0.4959], ["O", 0.9243, 0.2944, 0.8662], ["O", 0.456, 0.5125, 0.25], ["Zr", 0.7894, 0.4911, 0.376], ["N", 0.7466, 0.0261, 0.4292], ["O", 0.8631, 0.229, 0.6513], ["O", 0.2279, 0.2278, 0.3053], ["O", 0.7519, 0.3481, 0.7733], ["Zr", 0.5, 0.2247, 0.6232], ["N", 0.7455, 0.6579, 0.5292], ["O", 0.0703, 0.0858, 0.848], ["O", 0.9213, 0.5834, 0.4544], ["O", 0.8137, 0.3419, 0.3471], ["Zr", 0.4259, 0.2832, 0.4621], ["Zr", 0.1724, 0.613, 0.3885], ["Zr", 0.1825, 0.0535, 0.6779], ["O", 0.9217, 0.6172, 0.7789], ["O", 0.6037, 0.1546, 0.6771], ["O", 0.7374, 0.32, 0.5735], ["N", 0.8626, 0.5498, 0.882], ["Zr", 0.3277, 0.7467, 0.8225], ["N", 0.0665, 0.4041, 0.4155], ["N", 0.5591, 0.5101, 0.7853], ["N", 0.9598, 0.16, 0.3511], ["Zr", 0.7547, 0.4675, 0.5155], ["N", 0.6327, 0.7859, 0.3473], ["O", 0.9903, 0.3551, 0.7584], ["H", 0.145, 0.482, 0.2793], ["H", 0.4589, 0.8081, 0.2088], ["H", 0.0367, 0.6944, 0.3154], ["H", 0.4507, 0.5096, 0.2095], ["H", 0.4553, 0.2273, 0.8603], ["H", 0.8043, 0.5038, 0.916], ["H", 0.3274, 0.2272, 0.8902], ["H", 0.0067, 0.0162, 0.8729]]}, "definitions": "The barrier for holes is the channel's valence edge less the insulator's, and that for electrons is the insulator's conduction edge less the channel's. By our own rule, the glass's valence edge passes over one filled level for every 20 anions, which in oxides usually puts it 0.2 to 0.7 eV under the highest, and with nitrogen can put it further. Its conduction edge passes over up to as many empty levels that are spread over fewer than ten atoms.", "run_times": ["r²SCAN and HSE06 on the channel in our DFT code, 2 runs (3 to 12 atoms): 24 to 45 s each on 16 vCPUs (AMD EPYC, Intel Xeon).", "melt, quench and vibrations of the glass with PET-MAD, 6 runs (101 atoms): 2,112 to 2,162 s each on 4 vCPUs (AMD EPYC).", "r²SCAN relaxation of the glass in our DFT code, 6 runs (101 atoms): 88 to 740 s each on 16 vCPUs (AMD EPYC).", "levels of the glass in our DFT code, once with HSE06 and twice with dielectric-dependent PBE0, 6 runs (101 atoms): 194 to 850 s each on 16 vCPUs (AMD EPYC, Intel Xeon).", "melt and quench of the film with PET-MAD, 16 runs (130 atoms): 825 to 1,561 s each on 4 vCPUs (Intel Xeon).", "relaxation of the sheet on the film with PET-MAD and D3, 16 runs (166 atoms): 211 to 730 s each on 4 vCPUs (AMD EPYC, Intel Xeon).", "r²SCAN+rVV10 relaxation of the stack in our DFT code, 16 runs (166 atoms): 84 to 163 s each on 16 vCPUs (AMD EPYC)."]}